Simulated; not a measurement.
{"material": "amorphous Ta₀.₇Ga₀.₃O₂.₂ on GaN", "family": "amorphous insulators on GaN and silicon carbide", "design": {"channel": "GaN", "host": "Ta", "guest": "Ga", "share": 0.3, "nitrogen": 0}, "what": "one periodic stack of amorphous Ta₀.₇Ga₀.₃O₂.₂ and GaN(0001), with two interfaces", "formula": "Ga130Ta24H18N120O84", "method": "Quenched from the melt with the learned potential PET-MAD, and partly relaxed in r²SCAN with the channel's inner planes held. The barriers use this stack's line-up, HSE06 edges for the channel, and dielectric-dependent PBE0 edges for the vibrating glass. The channel is two mirrored halves, whose backs are capped with hydrogen and face each other across a gap.", "check_against_measurements": {"summary": "Barriers for holes were compared with 18 photoemission values from three groups, mostly of simple oxides on GaN. A change of insulator within one group's values was 0.63 eV off, against 1.03 eV for predicting no change, but among the metal oxides alone it was hardly better than predicting no change. Barriers for electrons failed the same check (1.6 eV off, no better than no change), and oxynitrides, the interface's own dipole and the other properties are unchecked.", "properties": {"barrier for holes": {"bar": "missed, with an error in a change of 0.63 eV, where 0.5 was allowed and predicting no change gives 1.03", "least_change_taken_as_resolved": "0.65 eV"}}, "failed": {"barrier for electrons": "an error in a change of 1.63 eV, against a bar of 0.50 and 1.60 for predicting no change"}}, "known_limit": "Against 12 measured cases on GaN and SiC, ten of this method's conduction edges were within about 0.8 eV, as often high as low. MgO's was about 3 eV too low, and that of an oxide of Al and Ti 1.5 eV too high. So a change in the barrier for electrons between insulators was no better than predicting none.", "caveats": ["By our own rule, a cell is partly crystallised if its cations' strongest Bragg peak is over half a perfect crystal's. Glassy ones have 0.15 to 0.4 of it, and some lie between.", "The hybrid's gaps of these glasses can miss those of real films by about 2 eV either way. Silica's is 9.9 eV against a measured 8.9 (Afanas'ev and Stesmans, 2000), and MgO's barriers on GaN are 2.3 eV for holes and 0.1 for electrons, against a measured 1.2 and 2.8 (Supardan and colleagues, 2019)."], "against_photoemission": "This very pair wasn't compared. In the check's Ta₂O₅ on GaN, the insulator's conduction edge over the channel's valence edge is 0.78 eV above one group's measured value, and the barrier for holes is 0.44 eV above one group's measured value. This design may miss by another amount.", "quench_ps": 13.8, "partly_crystallised": false, "strongest_bragg_peak_of_the_cations": 0.201, "barriers_ev": {"electrons": 1.5, "holes": 1.4}, "r2scan_gap_at_one_k_point_ev": 2.412, "largest_force_left_ev_angstrom": 0.09, "structure_from_learned_potential": {"lattice_angstrom": [[9.567, 5.524, 0.0], [-9.567, 5.524, 0.0], [0.0, 0.0, 46.717]], "sites_fractional": [["Ga", 0.9996, 0.4968, 0.6006], ["Ga", 0.1686, 0.8338, 0.5998], ["Ga", 0.0022, 0.0009, 0.602], ["Ga", 0.1721, 0.3404, 0.6029], ["Ga", 0.344, 0.6694, 0.5997], ["Ga", 0.3313, 0.1657, 0.5994], ["Ga", 0.503, 0.5008, 0.5979], ["Ga", 0.6743, 0.8376, 0.5999], ["Ga", 0.5028, 0.0005, 0.6018], ["Ga", 0.664, 0.3335, 0.6004], ["Ga", 0.8358, 0.669, 0.5981], ["Ga", 0.8332, 0.1703, 0.6013], ["N", 0.1702, 0.665, 0.5882], ["N", 0.3351, 0.999, 0.587], ["N", 0.165, 0.1701, 0.5876], ["N", 0.3367, 0.5007, 0.5858], ["N", 0.5071, 0.8373, 0.586], ["N", 0.4987, 0.3302, 0.586], ["N", 0.6699, 0.6697, 0.5859], ["N", 0.8394, 0.0069, 0.5874], ["N", 0.6668, 0.1687, 0.587], ["N", 0.8336, 0.4992, 0.5866], ["N", 0.0035, 0.8364, 0.586], ["N", 0.0021, 0.334, 0.5875], ["Ga", 0.1672, 0.6662, 0.5455], ["Ga", 0.3342, 0.9998, 0.5452], ["Ga", 0.1658, 0.1674, 0.5457], ["Ga", 0.3329, 0.4994, 0.5447], ["Ga", 0.5011, 0.8343, 0.5449], ["Ga", 0.4999, 0.3323, 0.5446], ["Ga", 0.6669, 0.6675, 0.5444], ["Ga", 0.8347, 0.0015, 0.5455], ["Ga", 0.6665, 0.1665, 0.5454], ["Ga", 0.8332, 0.4993, 0.5449], ["Ga", 0.0009, 0.8346, 0.5447], ["Ga", 0.0006, 0.3331, 0.5456], ["N", 0.0, 0.5, 0.5313], ["N", 0.1667, 0.8333, 0.5313], ["N", 0.0, 0.0, 0.5313], ["N", 0.1667, 0.3333, 0.5313], ["N", 0.3333, 0.6667, 0.5313], ["N", 0.3333, 0.1667, 0.5313], ["N", 0.5, 0.5, 0.5313], ["N", 0.6667, 0.8333, 0.5313], ["N", 0.5, 0.0, 0.5313], ["N", 0.6667, 0.3333, 0.5313], ["N", 0.8333, 0.6667, 0.5313], ["N", 0.8333, 0.1667, 0.5313], ["Ga", 0.0, 0.5, 0.4894], ["Ga", 0.1667, 0.8333, 0.4894], ["Ga", 0.0, 0.0, 0.4894], ["Ga", 0.1667, 0.3333, 0.4894], ["Ga", 0.3333, 0.6667, 0.4894], ["Ga", 0.3333, 0.1667, 0.4894], ["Ga", 0.5, 0.5, 0.4894], ["Ga", 0.6667, 0.8333, 0.4894], ["Ga", 0.5, 0.0, 0.4894], ["Ga", 0.6667, 0.3333, 0.4894], ["Ga", 0.8333, 0.6667, 0.4894], ["Ga", 0.8333, 0.1667, 0.4894], ["N", 0.1667, 0.6667, 0.4757], ["N", 0.3333, 1.0, 0.4757], ["N", 0.1667, 0.1667, 0.4757], ["N", 0.3333, 0.5, 0.4757], ["N", 0.5, 0.8333, 0.4757], ["N", 0.5, 0.3333, 0.4757], ["N", 0.6667, 0.6667, 0.4757], ["N", 0.8333, 1.0, 0.4757], ["N", 0.6667, 0.1667, 0.4757], ["N", 0.8333, 0.5, 0.4757], ["N", 0.0, 0.8333, 0.4757], ["N", 1.0, 0.3333, 0.4757], ["Ga", 0.1667, 0.6667, 0.4338], ["Ga", 0.3333, 1.0, 0.4338], ["Ga", 0.1667, 0.1667, 0.4338], ["Ga", 0.3333, 0.5, 0.4338], ["Ga", 0.5, 0.8333, 0.4338], ["Ga", 0.5, 0.3333, 0.4338], ["Ga", 0.6667, 0.6667, 0.4338], ["Ga", 0.8333, 1.0, 0.4338], ["Ga", 0.6667, 0.1667, 0.4338], ["Ga", 0.8333, 0.5, 0.4338], ["Ga", 0.0, 0.8333, 0.4338], ["Ga", 1.0, 0.3333, 0.4338], ["N", 0.0, 0.5, 0.4201], ["N", 0.1667, 0.8333, 0.4201], ["N", 0.0, 0.0, 0.4201], ["N", 0.1667, 0.3333, 0.4201], ["N", 0.3333, 0.6667, 0.4201], ["N", 0.3333, 0.1667, 0.4201], ["N", 0.5, 0.5, 0.4201], ["N", 0.6667, 0.8333, 0.4201], ["N", 0.5, 0.0, 0.4201], ["N", 0.6667, 0.3333, 0.4201], ["N", 0.8333, 0.6667, 0.4201], ["N", 0.8333, 0.1667, 0.4201], ["Ga", 0.0, 0.5, 0.3782], ["Ga", 0.1667, 0.8333, 0.3782], ["Ga", 0.0, 0.0, 0.3782], ["Ga", 0.1667, 0.3333, 0.3782], ["Ga", 0.3333, 0.6667, 0.3782], ["Ga", 0.3333, 0.1667, 0.3782], ["Ga", 0.5, 0.5, 0.3782], ["Ga", 0.6667, 0.8333, 0.3782], ["Ga", 0.5, 0.0, 0.3782], ["Ga", 0.6667, 0.3333, 0.3782], ["Ga", 0.8333, 0.6667, 0.3782], ["Ga", 0.8333, 0.1667, 0.3782], ["N", 0.1667, 0.6667, 0.3645], ["N", 0.3333, 1.0, 0.3645], ["N", 0.1667, 0.1667, 0.3645], ["N", 0.3333, 0.5, 0.3645], ["N", 0.5, 0.8333, 0.3645], ["N", 0.5, 0.3333, 0.3645], ["N", 0.6667, 0.6667, 0.3645], ["N", 0.8333, 1.0, 0.3645], ["N", 0.6667, 0.1667, 0.3645], ["N", 0.8333, 0.5, 0.3645], ["N", 0.0, 0.8333, 0.3645], ["N", 1.0, 0.3333, 0.3645], ["H", 0.3333, 1.0, 0.3427], ["H", 0.1667, 0.1667, 0.3427], ["H", 0.3333, 0.5, 0.3427], ["H", 0.5, 0.8333, 0.3427], ["H", 0.6667, 0.6667, 0.3427], ["H", 0.6667, 0.1667, 0.3427], ["H", 0.8333, 0.5, 0.3427], ["H", 0.0, 0.8333, 0.3427], ["H", 1.0, 0.3333, 0.3427], ["Ga", 0.0015, 0.502, 0.9995], ["Ga", 0.1688, 0.8381, 0.0003], ["Ga", 0.0068, 0.0048, 0.9979], ["Ga", 0.1669, 0.3359, 0.0003], ["Ga", 0.3365, 0.6733, 0.0001], ["Ga", 0.3386, 0.1724, 1.0], ["Ga", 0.5027, 0.5025, 0.0009], ["Ga", 0.666, 0.8347, 0.0017], ["Ga", 0.5054, 0.0035, 0.0001], ["Ga", 0.6686, 0.3361, 0.9993], ["Ga", 0.8351, 0.6707, 0.0018], ["Ga", 0.8358, 0.1734, 0.002], ["N", 0.1671, 0.6696, 0.0131], ["N", 0.3368, 0.0031, 0.0131], ["N", 0.1716, 0.1723, 0.0137], ["N", 0.3349, 0.5048, 0.0128], ["N", 0.5006, 0.8362, 0.015], ["N", 0.5034, 0.3362, 0.0141], ["N", 0.6672, 0.6691, 0.0153], ["N", 0.8372, 0.0038, 0.0122], ["N", 0.6664, 0.1703, 0.0145], ["N", 0.8358, 0.5022, 0.0133], ["N", 0.0035, 0.8378, 0.0139], ["N", 0.0043, 0.3399, 0.0149], ["Ga", 0.1666, 0.6669, 0.0552], ["Ga", 0.3341, 0.0005, 0.0552], ["Ga", 0.1674, 0.1673, 0.0552], ["Ga", 0.3336, 0.5007, 0.0551], ["Ga", 0.4998, 0.8336, 0.056], ["Ga", 0.5006, 0.3334, 0.0556], ["Ga", 0.6664, 0.6667, 0.0562], ["Ga", 0.8346, 0.0005, 0.055], ["Ga", 0.666, 0.1671, 0.0558], ["Ga", 0.8336, 0.4997, 0.0553], ["Ga", 0.0008, 0.8345, 0.0555], ["Ga", 0.0011, 0.3348, 0.056], ["N", 0.0, 0.5, 0.0693], ["N", 0.1667, 0.8333, 0.0693], ["N", 0.0, 0.0, 0.0693], ["N", 0.1667, 0.3333, 0.0693], ["N", 0.3333, 0.6667, 0.0693], ["N", 0.3333, 0.1667, 0.0693], ["N", 0.5, 0.5, 0.0693], ["N", 0.6667, 0.8333, 0.0693], ["N", 0.5, 0.0, 0.0693], ["N", 0.6667, 0.3333, 0.0693], ["N", 0.8333, 0.6667, 0.0693], ["N", 0.8333, 0.1667, 0.0693], ["Ga", 0.0, 0.5, 0.1112], ["Ga", 0.1667, 0.8333, 0.1112], ["Ga", 0.0, 0.0, 0.1112], ["Ga", 0.1667, 0.3333, 0.1112], ["Ga", 0.3333, 0.6667, 0.1112], ["Ga", 0.3333, 0.1667, 0.1112], ["Ga", 0.5, 0.5, 0.1112], ["Ga", 0.6667, 0.8333, 0.1112], ["Ga", 0.5, 0.0, 0.1112], ["Ga", 0.6667, 0.3333, 0.1112], ["Ga", 0.8333, 0.6667, 0.1112], ["Ga", 0.8333, 0.1667, 0.1112], ["N", 0.1667, 0.6667, 0.1249], ["N", 0.3333, 1.0, 0.1249], ["N", 0.1667, 0.1667, 0.1249], ["N", 0.3333, 0.5, 0.1249], ["N", 0.5, 0.8333, 0.1249], ["N", 0.5, 0.3333, 0.1249], ["N", 0.6667, 0.6667, 0.1249], ["N", 0.8333, 1.0, 0.1249], ["N", 0.6667, 0.1667, 0.1249], ["N", 0.8333, 0.5, 0.1249], ["N", 0.0, 0.8333, 0.1249], ["N", 1.0, 0.3333, 0.1249], ["Ga", 0.1667, 0.6667, 0.1668], ["Ga", 0.3333, 1.0, 0.1668], ["Ga", 0.1667, 0.1667, 0.1668], ["Ga", 0.3333, 0.5, 0.1668], ["Ga", 0.5, 0.8333, 0.1668], ["Ga", 0.5, 0.3333, 0.1668], ["Ga", 0.6667, 0.6667, 0.1668], ["Ga", 0.8333, 1.0, 0.1668], ["Ga", 0.6667, 0.1667, 0.1668], ["Ga", 0.8333, 0.5, 0.1668], ["Ga", 0.0, 0.8333, 0.1668], ["Ga", 1.0, 0.3333, 0.1668], ["N", 0.0, 0.5, 0.1805], ["N", 0.1667, 0.8333, 0.1805], ["N", 0.0, 0.0, 0.1805], ["N", 0.1667, 0.3333, 0.1805], ["N", 0.3333, 0.6667, 0.1805], ["N", 0.3333, 0.1667, 0.1805], ["N", 0.5, 0.5, 0.1805], ["N", 0.6667, 0.8333, 0.1805], ["N", 0.5, 0.0, 0.1805], ["N", 0.6667, 0.3333, 0.1805], ["N", 0.8333, 0.6667, 0.1805], ["N", 0.8333, 0.1667, 0.1805], ["Ga", 0.0, 0.5, 0.2224], ["Ga", 0.1667, 0.8333, 0.2224], ["Ga", 0.0, 0.0, 0.2224], ["Ga", 0.1667, 0.3333, 0.2224], ["Ga", 0.3333, 0.6667, 0.2224], ["Ga", 0.3333, 0.1667, 0.2224], ["Ga", 0.5, 0.5, 0.2224], ["Ga", 0.6667, 0.8333, 0.2224], ["Ga", 0.5, 0.0, 0.2224], ["Ga", 0.6667, 0.3333, 0.2224], ["Ga", 0.8333, 0.6667, 0.2224], ["Ga", 0.8333, 0.1667, 0.2224], ["N", 0.1667, 0.6667, 0.2361], ["N", 0.3333, 1.0, 0.2361], ["N", 0.1667, 0.1667, 0.2361], ["N", 0.3333, 0.5, 0.2361], ["N", 0.5, 0.8333, 0.2361], ["N", 0.5, 0.3333, 0.2361], ["N", 0.6667, 0.6667, 0.2361], ["N", 0.8333, 1.0, 0.2361], ["N", 0.6667, 0.1667, 0.2361], ["N", 0.8333, 0.5, 0.2361], ["N", 0.0, 0.8333, 0.2361], ["N", 1.0, 0.3333, 0.2361], ["H", 0.3333, 1.0, 0.2579], ["H", 0.1667, 0.1667, 0.2579], ["H", 0.3333, 0.5, 0.2579], ["H", 0.5, 0.8333, 0.2579], ["H", 0.6667, 0.6667, 0.2579], ["H", 0.6667, 0.1667, 0.2579], ["H", 0.8333, 0.5, 0.2579], ["H", 0.0, 0.8333, 0.2579], ["H", 1.0, 0.3333, 0.2579], ["Ta", 0.5012, 0.8461, 0.9355], ["Ta", 0.3549, 0.3316, 0.717], ["O", 0.006, 0.529, 0.958], ["Ta", 0.0008, 0.1403, 0.7164], ["O", 0.2809, 0.6169, 0.6894], ["O", 0.8414, 0.2366, 0.966], ["O", 0.1459, 0.8909, 0.8507], ["O", 0.6121, 0.9525, 0.9019], ["O", 0.5453, 0.4586, 0.7339], ["O", 0.846, 0.9863, 0.8713], ["O", 0.8719, 0.1677, 0.7377], ["O", 0.7925, 0.4989, 0.6813], ["O", 0.6862, 0.6594, 0.8722], ["O", 0.1524, 0.3378, 0.7114], ["O", 0.4276, 0.9994, 0.8686], ["O", 0.4042, 0.68, 0.6373], ["Ga", 0.1892, 0.0206, 0.9439], ["O", 0.7005, 0.8629, 0.6393], ["O", 0.9934, 0.8227, 0.6851], ["O", 0.1944, 0.5452, 0.9162], ["Ga", 0.1126, 0.5439, 0.8292], ["O", 0.2158, 0.5353, 0.7998], ["O", 0.4706, 0.2459, 0.9031], ["O", 0.7597, 0.1526, 0.8603], ["Ta", 0.6725, 0.6697, 0.94], ["O", 0.9372, 0.8348, 0.8174], ["O", 0.5174, 0.485, 0.6363], ["O", 0.3412, 0.8287, 0.9141], ["O", 0.4175, 0.4694, 0.6866], ["O", 0.406, 0.4246, 0.8631], ["Ta", 0.3436, 0.5571, 0.7722], ["O", 0.5482, 0.7502, 0.8529], ["Ta", 0.6841, 0.8319, 0.8846], ["O", 0.2918, 0.1335, 0.6377], ["O", 0.2626, 0.1544, 0.8494], ["Ga", 0.5382, 0.8527, 0.654], ["O", 0.1422, 0.345, 0.9615], ["O", 0.4302, 0.9418, 0.7264], ["O", 0.6705, 0.1943, 0.9172], ["O", 0.6588, 0.1862, 0.6938], ["O", 0.4705, 0.5683, 0.8028], ["Ga", 0.8269, 0.8506, 0.6655], ["O", 0.3106, 0.3927, 0.7543], ["O", 0.0954, 0.7354, 0.9045], ["O", 0.1121, 0.2342, 0.8865], ["O", 0.6707, 0.3499, 0.9592], ["O", 0.0189, 0.1251, 0.8304], ["O", 0.9497, 0.293, 0.9127], ["Ga", 0.5057, 0.3383, 0.9405], ["O", 0.0587, 0.0685, 0.7451], ["Ta", 0.9934, 0.7249, 0.7234], ["O", 0.8145, 0.6956, 0.7312], ["O", 0.8426, 0.6722, 0.6377], ["O", 0.9988, 0.5951, 0.8101], ["O", 0.3576, 0.1731, 0.9601], ["Ta", 0.7355, 0.5059, 0.8803], ["O", 0.0444, 0.0235, 0.9601], ["O", 0.8251, 0.2107, 0.6401], ["Ta", 0.4073, 0.7665, 0.72], ["Ta", 0.6092, 0.1429, 0.8798], ["Ta", 0.8668, 0.6419, 0.8194], ["O", 0.8146, 0.6862, 0.9636], ["O", 0.1869, 0.154, 0.6927], ["Ta", 0.9567, 0.1924, 0.8609], ["O", 0.1835, 0.382, 0.6407], ["O", 0.1307, 0.8542, 0.7466], ["O", 0.3286, 0.7058, 0.9604], ["O", 0.688, 0.6701, 0.679], ["O", 0.2313, 0.6003, 0.7415], ["O", 0.1747, 0.8458, 0.9593], ["O", 0.6338, 0.5098, 0.9157], ["O", 0.8438, 0.4779, 0.9079], ["O", 0.3014, 0.9859, 0.6845], ["O", 0.8998, 0.6206, 0.8595], ["Ta", 0.3052, 0.2268, 0.8872], ["O", 0.656, 0.3214, 0.8651], ["Ta", 0.1455, 0.3617, 0.9227], ["O", 0.2079, 0.0439, 0.9049], ["O", 0.5424, 0.8209, 0.6921], ["Ta", 0.1748, 0.0203, 0.6657], ["Ga", 0.2021, 0.0378, 0.7548], ["O", 0.0715, 0.6489, 0.6952], ["Ta", 0.2413, 0.8362, 0.8755], ["O", 0.622, 0.7962, 0.9631], ["Ga", 0.1178, 0.495, 0.7097], ["Ta", 0.1116, 0.0158, 0.827], ["Ta", 0.605, 0.4837, 0.6698], ["Ga", 0.3202, 0.5226, 0.6606], ["O", 0.9238, 0.5497, 0.7412], ["O", 0.8857, 0.002, 0.691], ["O", 0.6902, 0.3181, 0.747], ["Ta", 0.7241, 0.5059, 0.748], ["O", 0.5339, 0.9872, 0.9616], ["O", 0.9974, 0.9703, 0.6416], ["O", 0.1376, 0.8104, 0.6398], ["O", 0.4856, 0.7252, 0.7523], ["O", 0.5105, 0.9877, 0.6401], ["O", 0.6675, 0.5174, 0.8337], ["Ga", 0.7866, 0.26, 0.726], ["Ta", 0.9843, 0.6622, 0.6592], ["O", 0.4871, 0.2944, 0.6914], ["O", 0.5152, 0.4942, 0.9617], ["Ta", 0.1614, 0.6843, 0.9365], ["O", 0.7537, 0.572, 0.7848], ["O", 0.7953, 0.8119, 0.9149], ["Ta", 0.5292, 0.5731, 0.8416], ["O", 0.9301, 0.3647, 0.6973], ["O", 0.6603, 0.3431, 0.641], ["O", 0.2246, 0.6897, 0.8546], ["O", 0.3573, 0.1641, 0.7348], ["O", 0.5305, 0.7034, 0.9156], ["Ga", 0.457, 0.1084, 0.7058], ["O", 0.0227, 0.3738, 0.8472], ["Ta", 0.7898, 0.318, 0.665], ["O", 0.9673, 0.4968, 0.6413], ["O", 0.2069, 0.0509, 0.7937], ["O", 0.3118, 0.3462, 0.9191], ["Ta", 0.8262, 0.3377, 0.9361]]}, "structure_after_r2scan": {"lattice_angstrom": [[9.567, 5.524, 0.0], [-9.567, 5.524, 0.0], [0.0, 0.0, 46.717]], "sites_fractional": [["Ga", 0.9986, 0.4957, 0.6004], ["Ga", 0.1673, 0.8316, 0.5997], ["Ga", 0.0009, 0.9985, 0.6021], ["Ga", 0.1712, 0.3385, 0.6027], ["Ga", 0.3428, 0.6676, 0.5995], ["Ga", 0.3299, 0.1636, 0.5995], ["Ga", 0.5024, 0.4994, 0.598], ["Ga", 0.6728, 0.8357, 0.6], ["Ga", 0.5017, 0.9987, 0.6017], ["Ga", 0.6634, 0.332, 0.6005], ["Ga", 0.8348, 0.667, 0.5984], ["Ga", 0.833, 0.169, 0.601], ["N", 0.1693, 0.6635, 0.5881], ["N", 0.334, 0.9973, 0.587], ["N", 0.1639, 0.1679, 0.5876], ["N", 0.3363, 0.4993, 0.5858], ["N", 0.5062, 0.8356, 0.586], ["N", 0.4977, 0.3286, 0.5862], ["N", 0.6695, 0.6684, 0.586], ["N", 0.8384, 0.0049, 0.5875], ["N", 0.6661, 0.1674, 0.587], ["N", 0.8328, 0.4977, 0.5866], ["N", 0.0023, 0.8343, 0.5861], ["N", 0.0018, 0.3331, 0.5874], ["Ga", 0.167, 0.666, 0.5454], ["Ga", 0.334, 0.9996, 0.5452], ["Ga", 0.1655, 0.1671, 0.5457], ["Ga", 0.3329, 0.4993, 0.5447], ["Ga", 0.5011, 0.8342, 0.5449], ["Ga", 0.4998, 0.3322, 0.5447], ["Ga", 0.667, 0.6675, 0.5445], ["Ga", 0.8346, 0.0013, 0.5455], ["Ga", 0.6663, 0.1665, 0.5454], ["Ga", 0.8331, 0.4992, 0.5449], ["Ga", 0.0006, 0.8343, 0.5448], ["Ga", 0.0006, 0.3331, 0.5455], ["N", 0.0, 0.5, 0.5313], ["N", 0.1667, 0.8333, 0.5313], ["N", 0.0, 0.0, 0.5313], ["N", 0.1667, 0.3333, 0.5313], ["N", 0.3333, 0.6667, 0.5313], ["N", 0.3333, 0.1667, 0.5313], ["N", 0.5, 0.5, 0.5313], ["N", 0.6667, 0.8333, 0.5313], ["N", 0.5, 0.0, 0.5313], ["N", 0.6667, 0.3333, 0.5313], ["N", 0.8333, 0.6667, 0.5313], ["N", 0.8333, 0.1667, 0.5313], ["Ga", 0.0, 0.5, 0.4894], ["Ga", 0.1667, 0.8333, 0.4894], ["Ga", 0.0, 0.0, 0.4894], ["Ga", 0.1667, 0.3333, 0.4894], ["Ga", 0.3333, 0.6667, 0.4894], ["Ga", 0.3333, 0.1667, 0.4894], ["Ga", 0.5, 0.5, 0.4894], ["Ga", 0.6667, 0.8333, 0.4894], ["Ga", 0.5, 0.0, 0.4894], ["Ga", 0.6667, 0.3333, 0.4894], ["Ga", 0.8333, 0.6667, 0.4894], ["Ga", 0.8333, 0.1667, 0.4894], ["N", 0.1667, 0.6667, 0.4757], ["N", 0.3333, 1.0, 0.4757], ["N", 0.1667, 0.1667, 0.4757], ["N", 0.3333, 0.5, 0.4757], ["N", 0.5, 0.8333, 0.4757], ["N", 0.5, 0.3333, 0.4757], ["N", 0.6667, 0.6667, 0.4757], ["N", 0.8333, 1.0, 0.4757], ["N", 0.6667, 0.1667, 0.4757], ["N", 0.8333, 0.5, 0.4757], ["N", 0.0, 0.8333, 0.4757], ["N", 1.0, 0.3333, 0.4757], ["Ga", 0.1667, 0.6667, 0.4338], ["Ga", 0.3333, 1.0, 0.4338], ["Ga", 0.1667, 0.1667, 0.4338], ["Ga", 0.3333, 0.5, 0.4338], ["Ga", 0.5, 0.8333, 0.4338], ["Ga", 0.5, 0.3333, 0.4338], ["Ga", 0.6667, 0.6667, 0.4338], ["Ga", 0.8333, 1.0, 0.4338], ["Ga", 0.6667, 0.1667, 0.4338], ["Ga", 0.8333, 0.5, 0.4338], ["Ga", 0.0, 0.8333, 0.4338], ["Ga", 1.0, 0.3333, 0.4338], ["N", 0.0, 0.5, 0.4201], ["N", 0.1667, 0.8333, 0.4201], ["N", 0.0, 0.0, 0.4201], ["N", 0.1667, 0.3333, 0.4201], ["N", 0.3333, 0.6667, 0.4201], ["N", 0.3333, 0.1667, 0.4201], ["N", 0.5, 0.5, 0.4201], ["N", 0.6667, 0.8333, 0.4201], ["N", 0.5, 0.0, 0.4201], ["N", 0.6667, 0.3333, 0.4201], ["N", 0.8333, 0.6667, 0.4201], ["N", 0.8333, 0.1667, 0.4201], ["Ga", 0.0, 0.5, 0.3782], ["Ga", 0.1667, 0.8333, 0.3782], ["Ga", 0.0, 0.0, 0.3782], ["Ga", 0.1667, 0.3333, 0.3782], ["Ga", 0.3333, 0.6667, 0.3782], ["Ga", 0.3333, 0.1667, 0.3782], ["Ga", 0.5, 0.5, 0.3782], ["Ga", 0.6667, 0.8333, 0.3782], ["Ga", 0.5, 0.0, 0.3782], ["Ga", 0.6667, 0.3333, 0.3782], ["Ga", 0.8333, 0.6667, 0.3782], ["Ga", 0.8333, 0.1667, 0.3782], ["N", 0.1667, 0.6667, 0.3645], ["N", 0.3333, 1.0, 0.3645], ["N", 0.1667, 0.1667, 0.3645], ["N", 0.3333, 0.5, 0.3645], ["N", 0.5, 0.8333, 0.3645], ["N", 0.5, 0.3333, 0.3645], ["N", 0.6667, 0.6667, 0.3645], ["N", 0.8333, 1.0, 0.3645], ["N", 0.6667, 0.1667, 0.3645], ["N", 0.8333, 0.5, 0.3645], ["N", 0.0, 0.8333, 0.3645], ["N", 1.0, 0.3333, 0.3645], ["H", 0.3333, 1.0, 0.3427], ["H", 0.1667, 0.1667, 0.3427], ["H", 0.3333, 0.5, 0.3427], ["H", 0.5, 0.8333, 0.3427], ["H", 0.6667, 0.6667, 0.3427], ["H", 0.6667, 0.1667, 0.3427], ["H", 0.8333, 0.5, 0.3427], ["H", 0.0, 0.8333, 0.3427], ["H", 1.0, 0.3333, 0.3427], ["Ga", 0.9973, 0.4984, 0.9995], ["Ga", 0.1652, 0.8341, 0.0002], ["Ga", 0.0027, 0.0016, 0.9981], ["Ga", 0.163, 0.3326, 0.0002], ["Ga", 0.3324, 0.6694, 0.0001], ["Ga", 0.3344, 0.1684, 0.0], ["Ga", 0.4988, 0.4985, 0.0008], ["Ga", 0.6624, 0.8311, 0.0015], ["Ga", 0.5022, 0.9999, 0.9999], ["Ga", 0.6644, 0.3324, 0.9994], ["Ga", 0.832, 0.6677, 0.0018], ["Ga", 0.8325, 0.1701, 0.0022], ["N", 0.1637, 0.6662, 0.0132], ["N", 0.3337, 0.9996, 0.013], ["N", 0.1681, 0.1693, 0.0137], ["N", 0.3317, 0.5015, 0.0127], ["N", 0.4972, 0.8326, 0.0148], ["N", 0.4997, 0.3327, 0.0141], ["N", 0.6638, 0.6658, 0.0151], ["N", 0.8335, 0.0004, 0.0124], ["N", 0.6627, 0.1668, 0.0145], ["N", 0.832, 0.4987, 0.0133], ["N", 0.0004, 0.8345, 0.0139], ["N", 0.001, 0.337, 0.0149], ["Ga", 0.166, 0.6665, 0.0553], ["Ga", 0.3337, 0.0001, 0.0551], ["Ga", 0.1669, 0.1671, 0.0552], ["Ga", 0.333, 0.5003, 0.0551], ["Ga", 0.4994, 0.8333, 0.0559], ["Ga", 0.5001, 0.333, 0.0556], ["Ga", 0.666, 0.6663, 0.0561], ["Ga", 0.834, 0.9999, 0.055], ["Ga", 0.6654, 0.1667, 0.0558], ["Ga", 0.8331, 0.4993, 0.0553], ["Ga", 0.0004, 0.834, 0.0555], ["Ga", 0.0007, 0.3346, 0.056], ["N", 0.0, 0.5, 0.0693], ["N", 0.1667, 0.8333, 0.0693], ["N", 0.0, 0.0, 0.0693], ["N", 0.1667, 0.3333, 0.0693], ["N", 0.3333, 0.6667, 0.0693], ["N", 0.3333, 0.1667, 0.0693], ["N", 0.5, 0.5, 0.0693], ["N", 0.6667, 0.8333, 0.0693], ["N", 0.5, 0.0, 0.0693], ["N", 0.6667, 0.3333, 0.0693], ["N", 0.8333, 0.6667, 0.0693], ["N", 0.8333, 0.1667, 0.0693], ["Ga", 0.0, 0.5, 0.1112], ["Ga", 0.1667, 0.8333, 0.1112], ["Ga", 0.0, 0.0, 0.1112], ["Ga", 0.1667, 0.3333, 0.1112], ["Ga", 0.3333, 0.6667, 0.1112], ["Ga", 0.3333, 0.1667, 0.1112], ["Ga", 0.5, 0.5, 0.1112], ["Ga", 0.6667, 0.8333, 0.1112], ["Ga", 0.5, 0.0, 0.1112], ["Ga", 0.6667, 0.3333, 0.1112], ["Ga", 0.8333, 0.6667, 0.1112], ["Ga", 0.8333, 0.1667, 0.1112], ["N", 0.1667, 0.6667, 0.1249], ["N", 0.3333, 1.0, 0.1249], ["N", 0.1667, 0.1667, 0.1249], ["N", 0.3333, 0.5, 0.1249], ["N", 0.5, 0.8333, 0.1249], ["N", 0.5, 0.3333, 0.1249], ["N", 0.6667, 0.6667, 0.1249], ["N", 0.8333, 1.0, 0.1249], ["N", 0.6667, 0.1667, 0.1249], ["N", 0.8333, 0.5, 0.1249], ["N", 0.0, 0.8333, 0.1249], ["N", 1.0, 0.3333, 0.1249], ["Ga", 0.1667, 0.6667, 0.1668], ["Ga", 0.3333, 1.0, 0.1668], ["Ga", 0.1667, 0.1667, 0.1668], ["Ga", 0.3333, 0.5, 0.1668], ["Ga", 0.5, 0.8333, 0.1668], ["Ga", 0.5, 0.3333, 0.1668], ["Ga", 0.6667, 0.6667, 0.1668], ["Ga", 0.8333, 1.0, 0.1668], ["Ga", 0.6667, 0.1667, 0.1668], ["Ga", 0.8333, 0.5, 0.1668], ["Ga", 0.0, 0.8333, 0.1668], ["Ga", 1.0, 0.3333, 0.1668], ["N", 0.0, 0.5, 0.1805], ["N", 0.1667, 0.8333, 0.1805], ["N", 0.0, 0.0, 0.1805], ["N", 0.1667, 0.3333, 0.1805], ["N", 0.3333, 0.6667, 0.1805], ["N", 0.3333, 0.1667, 0.1805], ["N", 0.5, 0.5, 0.1805], ["N", 0.6667, 0.8333, 0.1805], ["N", 0.5, 0.0, 0.1805], ["N", 0.6667, 0.3333, 0.1805], ["N", 0.8333, 0.6667, 0.1805], ["N", 0.8333, 0.1667, 0.1805], ["Ga", 0.0, 0.5, 0.2224], ["Ga", 0.1667, 0.8333, 0.2224], ["Ga", 0.0, 0.0, 0.2224], ["Ga", 0.1667, 0.3333, 0.2224], ["Ga", 0.3333, 0.6667, 0.2224], ["Ga", 0.3333, 0.1667, 0.2224], ["Ga", 0.5, 0.5, 0.2224], ["Ga", 0.6667, 0.8333, 0.2224], ["Ga", 0.5, 0.0, 0.2224], ["Ga", 0.6667, 0.3333, 0.2224], ["Ga", 0.8333, 0.6667, 0.2224], ["Ga", 0.8333, 0.1667, 0.2224], ["N", 0.1667, 0.6667, 0.2361], ["N", 0.3333, 1.0, 0.2361], ["N", 0.1667, 0.1667, 0.2361], ["N", 0.3333, 0.5, 0.2361], ["N", 0.5, 0.8333, 0.2361], ["N", 0.5, 0.3333, 0.2361], ["N", 0.6667, 0.6667, 0.2361], ["N", 0.8333, 1.0, 0.2361], ["N", 0.6667, 0.1667, 0.2361], ["N", 0.8333, 0.5, 0.2361], ["N", 0.0, 0.8333, 0.2361], ["N", 1.0, 0.3333, 0.2361], ["H", 0.3333, 1.0, 0.2579], ["H", 0.1667, 0.1667, 0.2579], ["H", 0.3333, 0.5, 0.2579], ["H", 0.5, 0.8333, 0.2579], ["H", 0.6667, 0.6667, 0.2579], ["H", 0.6667, 0.1667, 0.2579], ["H", 0.8333, 0.5, 0.2579], ["H", 0.0, 0.8333, 0.2579], ["H", 1.0, 0.3333, 0.2579], ["Ta", 0.4929, 0.8354, 0.9356], ["Ta", 0.3535, 0.3262, 0.7165], ["O", 0.9979, 0.5213, 0.9583], ["Ta", 0.0014, 0.1339, 0.7165], ["O", 0.2806, 0.6104, 0.6896], ["O", 0.832, 0.2252, 0.9659], ["O", 0.1385, 0.8742, 0.8506], ["O", 0.6043, 0.9405, 0.9016], ["O", 0.5479, 0.4555, 0.732], ["O", 0.8346, 0.9693, 0.8705], ["O", 0.8739, 0.1636, 0.7377], ["O", 0.7922, 0.4937, 0.6819], ["O", 0.6769, 0.6437, 0.8713], ["O", 0.1528, 0.3318, 0.7115], ["O", 0.4183, 0.9822, 0.8683], ["O", 0.3998, 0.6765, 0.6373], ["Ga", 0.1796, 0.0108, 0.9442], ["O", 0.6963, 0.8573, 0.6395], ["O", 0.9933, 0.8168, 0.6856], ["O", 0.1808, 0.5322, 0.916], ["Ga", 0.1025, 0.5254, 0.8281], ["O", 0.2089, 0.521, 0.7988], ["O", 0.4575, 0.2351, 0.9036], ["O", 0.7506, 0.1362, 0.8593], ["Ta", 0.6661, 0.6593, 0.9401], ["O", 0.931, 0.8163, 0.8165], ["O", 0.5184, 0.4859, 0.6364], ["O", 0.3326, 0.8135, 0.9137], ["O", 0.4165, 0.4638, 0.6862], ["O", 0.3934, 0.4086, 0.8623], ["Ta", 0.3424, 0.5505, 0.772], ["O", 0.537, 0.734, 0.8531], ["Ta", 0.6725, 0.8156, 0.8842], ["O", 0.2874, 0.1273, 0.6376], ["O", 0.2483, 0.1378, 0.8496], ["Ga", 0.534, 0.8483, 0.6541], ["O", 0.1339, 0.3363, 0.9615], ["O", 0.4299, 0.9386, 0.726], ["O", 0.6574, 0.1796, 0.9171], ["O", 0.6588, 0.1802, 0.6934], ["O", 0.4686, 0.5617, 0.8024], ["Ga", 0.8231, 0.8457, 0.6656], ["O", 0.314, 0.3881, 0.7538], ["O", 0.0877, 0.7232, 0.9042], ["O", 0.0975, 0.2191, 0.886], ["O", 0.6604, 0.3387, 0.9592], ["O", 0.0061, 0.1036, 0.8288], ["O", 0.9365, 0.2788, 0.9134], ["Ga", 0.4952, 0.3287, 0.9401], ["O", 0.0602, 0.0615, 0.7448], ["Ta", 0.9967, 0.7212, 0.724], ["O", 0.8192, 0.6941, 0.7322], ["O", 0.8383, 0.6651, 0.638], ["O", 0.9847, 0.5725, 0.8097], ["O", 0.3474, 0.1657, 0.9602], ["Ta", 0.7236, 0.4885, 0.8801], ["O", 0.0339, 0.0125, 0.9603], ["O", 0.8238, 0.2063, 0.6398], ["Ta", 0.4057, 0.7624, 0.7202], ["Ta", 0.6012, 0.1233, 0.8795], ["Ta", 0.8555, 0.6226, 0.8194], ["O", 0.8075, 0.6748, 0.9636], ["O", 0.1846, 0.1478, 0.6926], ["Ta", 0.947, 0.1732, 0.8593], ["O", 0.1841, 0.3764, 0.6407], ["O", 0.138, 0.8494, 0.7466], ["O", 0.3215, 0.6955, 0.9602], ["O", 0.6883, 0.6662, 0.6798], ["O", 0.2295, 0.5956, 0.7414], ["O", 0.1678, 0.8369, 0.9592], ["O", 0.6256, 0.4986, 0.9156], ["O", 0.8348, 0.4641, 0.9079], ["O", 0.2999, 0.9807, 0.684], ["O", 0.8891, 0.6033, 0.8594], ["Ta", 0.2922, 0.2128, 0.8873], ["O", 0.6453, 0.3026, 0.8656], ["Ta", 0.1319, 0.3486, 0.9225], ["O", 0.1939, 0.0331, 0.9054], ["O", 0.5396, 0.8155, 0.692], ["Ta", 0.1716, 0.0135, 0.6656], ["Ga", 0.205, 0.0325, 0.7549], ["O", 0.0701, 0.6419, 0.695], ["Ta", 0.233, 0.8168, 0.8747], ["O", 0.6187, 0.7901, 0.9629], ["Ga", 0.1172, 0.4896, 0.7097], ["Ta", 0.1034, 0.9983, 0.8264], ["Ta", 0.6056, 0.4804, 0.6697], ["Ga", 0.3199, 0.5181, 0.6604], ["O", 0.9249, 0.5437, 0.741], ["O", 0.8847, 0.9964, 0.6911], ["O", 0.6893, 0.3127, 0.7459], ["Ta", 0.7242, 0.5009, 0.7472], ["O", 0.5243, 0.9767, 0.9614], ["O", 0.9936, 0.9638, 0.6415], ["O", 0.1336, 0.805, 0.6395], ["O", 0.4826, 0.7209, 0.7526], ["O", 0.5072, 0.9836, 0.64], ["O", 0.6556, 0.4959, 0.8338], ["Ga", 0.787, 0.2539, 0.7259], ["Ta", 0.9826, 0.6572, 0.6596], ["O", 0.4853, 0.2882, 0.6904], ["O", 0.5065, 0.4854, 0.9615], ["Ta", 0.1519, 0.6732, 0.9365], ["O", 0.7417, 0.5538, 0.7848], ["O", 0.7868, 0.7939, 0.9138], ["Ta", 0.5203, 0.5569, 0.8413], ["O", 0.9302, 0.3582, 0.6969], ["O", 0.6621, 0.3425, 0.641], ["O", 0.2139, 0.6691, 0.8538], ["O", 0.3581, 0.16, 0.7344], ["O", 0.5233, 0.6926, 0.9157], ["Ga", 0.4562, 0.1044, 0.7052], ["O", 0.014, 0.3543, 0.8455], ["Ta", 0.789, 0.3121, 0.6651], ["O", 0.9676, 0.4943, 0.6411], ["O", 0.2047, 0.0385, 0.7938], ["O", 0.2995, 0.3367, 0.9182], ["Ta", 0.8125, 0.3233, 0.936]]}, "definitions": "The barrier for holes is the channel's valence edge less the insulator's, and that for electrons is the insulator's conduction edge less the channel's. By our own rule, the glass's valence edge passes over one filled level for every 20 anions, which in oxides usually puts it 0.2 to 0.7 eV under the highest, and with nitrogen can put it further. Its conduction edge passes over up to as many empty levels that are spread over fewer than ten atoms.", "run_times": ["r²SCAN and HSE06 on the channel's crystal (4 atoms): 11 s on 16 vCPUs (Intel Xeon).", "melt, quench and vibrations of the glass with PET-MAD, 6 runs (96 atoms): 1,334 to 1,470 s each on 4 vCPUs (AMD EPYC).", "r²SCAN relaxation of the glass in the DFT code, 6 runs (96 atoms): 262 to 1,346 s each on 16 vCPUs (Intel Xeon).", "levels of the glass in the DFT code, once with HSE06 and twice with dielectric-dependent PBE0, 6 runs (96 atoms): 199 to 404 s each on 16 vCPUs (AMD EPYC).", "melt and quench of the insulator on the channel with PET-MAD, 10 runs (286 atoms): 1,028 to 1,871 s each on 16 vCPUs (AMD EPYC, Intel Xeon).", "r²SCAN relaxation of the stack in the DFT code, 10 runs (376 atoms): 336 to 898 s each on 16 vCPUs (AMD EPYC, Intel Xeon)."]}